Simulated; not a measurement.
{"formula": "Na2UO2(P2O7)", "space_group": "Pna2_1", "property": "point defect", "of": {"defect": "Na vacancy", "site": ["Na", "4a", 0.0327, 0.017, 0]}, "method": {"name": "HSE06 supercell at one k-point, with the atoms held where r²SCAN left them after a search in PBEsol, and corrected for its size", "program": "VASP 6.6.1, with our DFT code for the band gap and the permittivities, and pydefect 0.10.1 for the correction", "known_error": "This sort of defect wasn't checked systematically, but donors' levels deeper than 0.1 eV were 0.3 eV from measured ones on average, and anion vacancies' 0.5 eV; it binds localised holes less deeply than our study in r²SCAN, by up to 2 eV in the widest gaps."}, "notes": ["The remaining notes are on the crystal's structure and ground state.", "Where empty 5f levels set the gap, that in r²SCAN can be far narrower than a hybrid functional's, and we haven't tested it against measurement.", "With spin–orbit coupling a gap in r²SCAN is usually too narrow, so it needn't be nearer the real one than the gap without."], "caution": "Some of these results are doubtful; see the notes after them.", "structure": {"cell": {"a": 13.317, "b": 8.089, "c": 6.976}, "sites": [["Na", "4a", 0.0327, 0.017, 0], ["Na", "4a", 0.1643, 0.265, 0.2672], ["U", "4a", 0.2001, 0.7507, 0.2601], ["P", "4a", 0.0767, 0.3421, 0.7604], ["P", "4a", 0.0972, 0.7113, 0.7601], ["O", "4a", 0.0109, 0.8308, 0.7567], ["O", "4a", 0.0214, 0.7533, 0.2515], ["O", "4a", 0.0437, 0.5314, 0.7764], ["O", "4a", 0.14, 0.2915, 0.9337], ["O", "4a", 0.1447, 0.3164, 0.5882], ["O", "4a", 0.1762, 0.9697, 0.264], ["O", "4a", 0.1613, 0.7121, 0.5798], ["O", "4a", 0.1639, 0.7334, 0.9357], ["O", "4a", 0.2247, 0.5343, 0.2505]], "relaxed_in": "r²SCAN", "starting_structure": "a measured one from the Crystallography Open Database"}, "values": {"host_band_gap_eV": 4.31, "stable_charges": [0, -1], "further_charges_may_be_stable": true, "transition_levels": [{"charges": "0/-1", "above_valence_band_eV": 0.72, "below_conduction_band_eV": 3.59}]}, "ground_state": {"method": "r²SCAN", "program": "our DFT code", "energy_above_hull_meV_per_atom": 0, "magnetic_order": "none"}, "notes_on_the_results": {"notes": ["Charges from +1 to −1 were calculated, in a supercell of 112 atoms whose images lie 10.7 Å apart. There, at one mean-value k-point, away from Γ, VASP relaxed seven defect structures with PBEsol, and then, with r²SCAN, the best at each charge that the defect held. A relaxation stops, often at its first step in the second functional, once it is predicted to gain under 4 meV more in the first or 8 meV in the second, and that gain is counted. One that runs out of steps may have up to 50 meV left. The size correction (after Kumagai and Oba) uses a static permittivity of 6.5 to 11.9 by axis. Of two sites it is on the one that is lowest at a charge of −1, by 0.63 eV in PBEsol. Its other charges were started only there, and on another site its levels may differ.", "VASP then ran HSE06 on two of the defect's structures and on the perfect cell, with the atoms held. Those are the states that were stable in r²SCAN or might become so, and the hybrid hasn't tested any other charge. The valence-band top is the perfect cell's highest level, moved by r²SCAN's step from its k-point to the true top, and the gap of 4.3 eV is HSE06's by our DFT code. These values leave out spin–orbit coupling, which narrows the ground state's gap by 0.26 eV.", "As the Fermi level rises through the gap, the defect's charge goes from 0 to −1. (0/−1) lies 0.72 eV above the valence-band top and 3.59 eV below the conduction-band bottom. No positive state was found to be stable in the gap (but no starting structure put a second hole into the first one's distortion).", "Counting from the valence-band top, the study from r²SCAN's energies, in the same gap, has (0/−1) at 1.54 eV. That study's energy at a charge of 0 isn't plain r²SCAN's, whose self-interaction tends to spread a carrier. The trapped hole's energy is taken from its orbital, as calculated in the same structure without that carrier.", "At a charge of −1, its 5 nearest O (at first 2.25 to 2.68 Å away) move about 0.1 Å outwards. At a charge of 0, with one unpaired electron and 60% of the atoms' spin on one O, its 5 nearest O (at first 2.25 to 2.68 Å away) move about 0.1 Å outwards.", "With self-interaction taken out, the study in r²SCAN traps a hole 1.54 eV from the valence-band top, at a charge of 0. Methods can differ by half an eV or more on such a carrier, even on one structure.", "Much of the conduction-band bottom lies on U, whose 5f levels r²SCAN misplaces, so the defect's levels are less sure than usual.", "HSE06 often makes so wide a gap too narrow, by a few tenths of an eV or, in the widest, by over 2 eV, so levels may lie further from one edge or both than is given, and one just inside the true gap may be missed.", "The remaining notes are on the crystal's structure and ground state.", "The ground state's band edges weren't searched for again with spin–orbit coupling, so its gap with that may be too wide."]}, "run_times": {"this_property": ["Our DFT code, r²SCAN single point (56 atoms, 18 k-points): 14 s on 16 vCPUs (AMD EPYC).", "Our DFT code, HSE06 single point (56 atoms, 18 k-points): 4.5 min on 32 vCPUs (AMD EPYC).", "Our DFT code, r²SCAN single point with band energies (56 atoms, 32 k-points, bands at 4 k-points): 23 s on 16 vCPUs (AMD EPYC).", "Our DFT code, r²SCAN DFPT Γ-point phonons, permittivity and Born charges with their ground state (56 atoms, 24 k-points, 96-point k-mesh for the field's response in a reduced basis): 2.3 h on 16 vCPUs (AMD EPYC).", "pydefect, finite-size charge corrections, 17 runs: 2 to 5 s each on 4 vCPUs, summing to 50 s.", "Its runs, timed or not, include those on the perfect crystal, and the semilocal search for the defect's structures."]}}